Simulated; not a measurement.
{"formula": "Er2Mn2O7", "space_group": "Fd-3m", "property": "surface energy and band edges", "of": {"face": "(2 1 1)", "terminations": ["0.5 O (out of ErMnO), with half a plane of O at 0.82 Å, Er (out of ErMn) at 1.00 Å, 0.5 O (out of 2 O) at 1.19 Å, half a plane of O at 1.65 Å and ErMnO at 2.01 Å beneath it as cut", "half a plane of O, with 1.5 O (out of 2 O) at 0.46 Å, Mn (out of ErMn) at 0.64 Å, half a plane of O at 0.82 Å, O at 1.28 Å, ErMnO0.5 (out of ErMnO) at 1.65 Å and O at 2.01 Å beneath it as cut"]}, "method": {"name": "r²SCAN+U (U = 1.7 eV on Mn) on a slab", "program": "our DFT code"}, "notes": ["The cut isn't flat, but goes round some atoms.", "The cut breaks 15.2 Er–O (2.13 to 2.42 Å) and 8.4 Mn–O (1.91 Å) bonds per nm², for the two new faces together.", "The slab's two sides differ, so its energy and stress are their means, and any pair of numbers is in the order of the terminations.", "With a U, the d or f electrons at a face may have several states, and no other was sought.", "The slab is bare and stoichiometric. A learned potential (PET-OMat) chose its cut.", "The remaining notes are on the crystal's structure and ground state.", "Er is calculated as trivalent, with its 4f electrons held in the core, so their moment and levels are left out. Its PAW file is pslibrary's, regenerated with an added f projector that was set by agreement with VASP.", "In our tests on oxides, the gap in r²SCAN with a U missed measured ones by 0.5 eV on average, and was about as often too wide as too narrow.", "r²SCAN+U can choose the wrong magnetic order, or give one to a crystal that really has none."], "caution": "Some of these results are doubtful; see the notes after them.", "structure": {"origin_choice": 2, "cell": {"a": 9.847}, "sites": [["Er", "16c", 0, 0, 0], ["Mn", "16d", 0.5, 0.5, 0.5], ["O", "8a", 0.125, 0.125, 0.125], ["O", "48f", 0.4202, 0.125, 0.125]], "relaxed_in": "r²SCAN+U (U = 1.7 eV on Mn)", "starting_structure": "a measured one from the Crystallography Open Database", "slab": {"atoms": 198, "thickness_A": 18.1, "surface_cell": {"a": 6.96, "b": 17.05, "gamma": 90.0}}}, "values": {"mean_surface_energy_J_per_m2": null, "ionisation_energy_eV": null, "electron_affinity_eV": null}, "ground_state": {"method": "r²SCAN+U", "program": "our DFT code", "energy_above_hull_meV_per_atom": 0, "magnetic_order_without_4f_moments": "ferromagnetic"}, "notes_on_the_results": {"notes": ["As cut, the slab has an electric field inside, from a polar cut or from charge that passes between its sides, and it wasn't relaxed. Another termination of this face needn't have one. Such a field tilts a slab's levels, and makes its energy depend on its thickness. So its figures are unreliable, and none is given as a value."], "on_the_method": {"known_error": "None applies, since it gives no value."}}, "run_times": {"this_property": ["The learned potential PET-OMat, first guess at the structure, which DFT may not use (22 atoms): 9 s on 4 vCPUs (AMD EPYC).", "The learned potential PET-OMat, screening and relaxations of candidate slabs, 8 runs: from 7 s (at most 96 atoms) to 5.9 min (at most 200 atoms, 4 faces) on 16 vCPUs, summing to 15 min.", "Our DFT code, r²SCAN+U single point, 23 runs (spin-polarised): from 42 s (22 atoms, 170 k-points) to 16 min (198 atoms, 10 k-points, cell with vacuum) on 16 vCPUs, summing to 2.5 h.", "Our DFT code, r²SCAN+U single point, 4 runs (22 atoms, spin-polarised): from 29 s (45 k-points) to 80 s (72 k-points) on 4 vCPUs (Intel Xeon), summing to 3.6 min.", "Our DFT code, r²SCAN+U single point, 7 runs (spin-polarised, cell with vacuum): from 18 min (132 atoms, 40 k-points) to 65 min (198 atoms, 32 k-points) on 32 vCPUs (Intel Xeon), summing to 3.5 h.", "Our DFT code, r²SCAN+U relaxation in a fixed cell, 6 runs (spin-polarised, cell with vacuum): from 3.2 min (88 atoms, 6 k-points, 7 steps) to 16 min (88 atoms, 18 k-points, 5 steps) on 16 vCPUs, summing to 53 min.", "Our DFT code, r²SCAN+U relaxation in a fixed cell, 2 runs (spin-polarised, cell with vacuum): 13 min (198 atoms, 8 k-points, 8 steps) and 21 min (176 atoms, 18 k-points, 7 steps) on 32 vCPUs (Intel Xeon).", "Our DFT code, r²SCAN+U single point with band energies (176 atoms, 32 k-points, bands at 15 k-points, spin-polarised, cell with vacuum): 37 min on 32 vCPUs (Intel Xeon).", "Our DFT code, r²SCAN+U single point with band energies (22 atoms, 3×3×3 k-mesh, bands at 1 k-point, spin-polarised): 12 s on 4 vCPUs (Intel Xeon).", "Our DFT code, r²SCAN+U single point with band energies (198 atoms, 10 k-points, bands at 14 k-points, spin-polarised, cell with vacuum): 23 min on 16 vCPUs (Intel Xeon).", "Our DFT code, HSE06 single point with band energies (22 atoms, 3×3×3 k-mesh, bands at 1 k-point, spin-polarised): 1.8 min on 16 vCPUs (Intel Xeon).", "Our DFT code, HSE06 single point, out of memory (110 atoms, 9 k-points, spin-polarised, cell with vacuum): 2.4 min on 16 vCPUs (Intel Xeon).", "Our DFT code, HSE06 single point, unfinished (88 atoms, 6 k-points, spin-polarised, cell with vacuum): 5.0 h on 32 vCPUs (Intel Xeon).", "Our DFT code, HSE06 single point (132 atoms, 3 k-points, spin-polarised, cell with vacuum): 2.8 h on 32 vCPUs (Intel Xeon).", "Together these used 464 vCPU-hours.", "These runs were for 8 cuts of its faces together."]}}